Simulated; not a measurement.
{"formula": "InSb", "space_group": "F-43m", "property": "point defect", "of": {"defect": "interstitial In"}, "method": {"name": "DD-RSH-CAM supercell at one k-point, with the atoms relaxed from where r²SCAN+rVV10 left them after a search in PBEsol, and corrected for its size, with r²SCAN+rVV10's changes of energy in a larger supercell of 128 atoms", "program": "VASP 6.6.1, with our DFT code for the band gap and the permittivities, and pydefect 0.10.1 for the correction", "known_error": "This sort of defect wasn't checked systematically, but donors' levels deeper than 0.1 eV were 0.4 eV from measured ones on average, and anion vacancies' 0.2 eV; those tests had no larger supercell and no relaxation in the hybrid."}, "notes": ["Those differ slightly, which adds to the error of any difference between the runs, and can by itself fail a check.", "Charges from +3 to −1 were calculated, in a supercell of 54 atoms whose images lie 13.8 Å apart. There, at one mean-value k-point, away from Γ, VASP relaxed eleven defect structures with PBEsol, and then, with r²SCAN+rVV10, the best at each charge that the defect held. A relaxation stops, often at its first step in the second functional, once it is predicted to gain under 4 meV more in the first or 8 meV in the second, and that gain is counted. One that runs out of steps may have up to 50 meV left. The size correction (after Kumagai and Oba) uses a static permittivity of 16.0, from our DFT code's perturbation theory with r²SCAN. That functional gives this crystal a direct gap of only 0.12 eV, so the permittivity is a rough one, from a coarse k-mesh that avoids the points of high symmetry.", "A shallow level's depth isn't the hybrid's own, since the model takes its mass and permittivity from the study in r²SCAN.", "The remaining notes are on the crystal's structure and ground state.", "With spin–orbit coupling a gap in r²SCAN+rVV10 is usually too narrow, so it needn't be nearer the real one than the gap without."], "caution": "Some of these results are doubtful; see the notes after them.", "values": {"host_band_gap_eV": 0.4, "stable_charges": [1, 0], "transition_levels": [{"charges": "+1/0", "above_valence_band_eV": 0.4, "below_conduction_band_eV": 0.0, "kind": "shallow donor"}]}, "structure": {"cell": {"a": 6.521}, "sites": [["In", "4a", 0, 0, 0], ["Sb", "4c", 0.25, 0.25, 0.25]], "relaxed_in": "r²SCAN+rVV10", "starting_structure": "a measured one from the Crystallography Open Database"}, "ground_state": {"method": "r²SCAN+rVV10", "program": "our DFT code", "energy_above_hull_meV_per_atom": 0, "magnetic_order": "none"}, "notes_on_the_results": {"notes": ["VASP then relaxed the perfect cell and three of the defect's structures in DD-RSH-CAM, on the same lattice but without dispersion forces. The perfect cell's atoms hardly moved. The valence-band top is the perfect cell's highest level, moved by r²SCAN's step from its k-point to the true top, and the gap of 0.4 eV is DD-RSH-CAM's by our DFT code. Spin–orbit coupling is left out, and may narrow that gap by up to a few tenths of an eV. DD-RSH-CAM's share of exact exchange falls from 100% at short range to 6% at long range, which is the inverse of the crystal's electronic permittivity, and is half way between at 0.4 Å.", "With r²SCAN+rVV10, VASP also relaxed the states that are stable or nearly so in a larger supercell, of 128 atoms whose images lie 18.4 Å apart, and corrected them likewise. That changed their energies by −0.02 eV at +1. DD-RSH-CAM wasn't run in that cell, and its energies at those charges are given the same changes.", "As the Fermi level rises through the gap, the defect's charge goes from +1 to 0. (+1/0) is shallow: no deeper state of its electron was found, and a hydrogen-like model with a calculated band mass of 0.045 free-electron masses binds it by under 0.01 eV. No negative state was found to be stable in the gap.", "Counting from the valence-band top, the study from r²SCAN+rVV10's energies, in HSE06's gap of 0.4 eV, has (+1/0) shallow, under 0.01 eV from the conduction-band bottom by a hydrogen-like model.", "At a charge of +1, it has 4 In at 3.03 to 3.05 Å and 6 Sb at 3.25 to 3.29 Å.", "The defect's own relaxation in DD-RSH-CAM gained 0.01 eV at +1, 0.01 eV at 0 and 0.01 eV at −1.", "With so narrow a gap in r²SCAN the bands are far from parabolic, so the band mass is rough, and so is a shallow level's depth. Only the nearest neighbours are listed, so longer bonds may be left out.", "The remaining notes are on the crystal's structure and ground state.", "In r²SCAN+rVV10, a gap as narrow as this crystal's is often half the real one, or less."]}, "run_times": {"this_property": ["Our DFT code, r²SCAN DFPT permittivity and Born charges with their ground state (2 atoms, 8×8×8 k-mesh, 13×13×13 k-mesh for the density and further k-points of its own for the field's response): 20 s on 4 vCPUs (Intel Xeon).", "Our DFT code, RPA@r²SCAN dielectric matrix at one q-point with its ground state (2 atoms, 2×2×2 k-mesh, 622 empty bands, 150 eV screening cutoff): 5 s on 4 vCPUs (Intel Xeon).", "Our DFT code, DD-RSH-CAM single point (2 atoms, 6×6×6 k-mesh): 8 s on 16 vCPUs (Intel Xeon).", "Our DFT code, DD-RSH-CAM's screened stand-in single point with band energies (2 atoms, 6×6×6 k-mesh, bands at 2 k-points): 13 s on 16 vCPUs (Intel Xeon).", "Our DFT code, r²SCAN single point, 2 runs (2 atoms): 3 s (8×8×8 k-mesh) and 7 s (5×5×5 k-mesh) on 4 vCPUs (Intel Xeon).", "Our DFT code, r²SCAN single point with band energies, 4 runs (2 atoms, 7×7×7 k-mesh): from 4 s (bands at 4 k-points) to 12 s (bands at 2 k-points) on 4 vCPUs (Intel Xeon), summing to 30 s.", "Our DFT code, HSE06 single point (2 atoms, 6×6×6 k-mesh): 5 s on 16 vCPUs (Intel Xeon).", "Our DFT code, HSE06 single point with band energies, 3 runs (2 atoms, 6×6×6 k-mesh, bands at 2 k-points): 9 to 46 s each on 16 vCPUs (Intel Xeon), summing to 65 s.", "Our DFT code, r²SCAN DFPT permittivity and Born charges with their ground state (2 atoms, 5×5×5 k-mesh): 37 s on 4 vCPUs (Intel Xeon).", "Our DFT code, r²SCAN DFPT Γ-point phonons with their ground state (2 atoms, 5×5×5 k-mesh): 40 s on 4 vCPUs (Intel Xeon).", "pydefect, finite-size charge corrections, 15 runs: 2 to 3 s each on 4 vCPUs (AMD EPYC), summing to 34 s.", "Its runs, timed or not, include those on the perfect crystal, and the semilocal search for the defect's structures."]}}